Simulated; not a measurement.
{"formula": "LaPdSbO6", "space_group": "P312", "property": "point defect", "of": {"defect": "W on Sb's site"}, "method": {"name": "HSE06 supercell at one k-point, with the atoms held where r²SCAN left them after a search in PBEsol, and corrected for its size", "program": "VASP 6.6.1, with our DFT code for the band gap and the permittivities, and pydefect 0.10.1 for the correction"}, "notes": ["Charges from +1 to −1 were calculated, in a supercell of 72 atoms whose images lie 10.5 Å apart. There, at one mean-value k-point, away from Γ, VASP relaxed ten defect structures with PBEsol, and then, with r²SCAN, the best at each charge that the defect held. A relaxation stops, often at its first step in the second functional, once it is predicted to gain under 4 meV more in the first or 8 meV in the second, and that gain is counted. One that runs out of steps may have up to 50 meV left. The size correction (after Kumagai and Oba) uses a static permittivity of 12.9 to 15.3 by axis.", "Where W has a partly filled d or f shell, its levels are less sure, since its structures and spins come from semilocal functionals, and a hybrid too can misplace such a shell.", "Only the nearest neighbours are listed, so longer bonds may be left out.", "The remaining notes are on the crystal's structure and ground state.", "In our tests on compounds of Rh, Ir, Pd, Pt or Au with oxygen or a halogen, the gap in r²SCAN was typically 30 to 50% narrower than HSE06's, which may itself be too wide."], "caution": "Some of these results are doubtful; see the notes after them.", "structure": {"cell": {"a": 5.232, "c": 5.237}, "sites": [["La", "1a", 0, 0, 0], ["Pd", "1d", "1/3", "2/3", 0.5], ["Sb", "1f", "2/3", "1/3", 0.5], ["O", "6l", 0.3673, 0.0014, 0.7107]], "relaxed_in": "r²SCAN", "starting_structure": "a calculated one, made by putting other elements into a structure from the Materials Project or the Crystallography Open Database and relaxing it with the learned potential PET-OMat"}, "values": {"host_band_gap_eV": 3.55, "stable_charges": [1, 0, -1], "transition_levels": [{"charges": "+1/0", "above_valence_band_eV": 2.37, "below_conduction_band_eV": 1.18}, {"charges": "0/-1", "above_valence_band_eV": 2.98, "below_conduction_band_eV": 0.57}]}, "ground_state": {"method": "r²SCAN", "program": "our DFT code", "energy_above_hull_meV_per_atom": 0, "magnetic_order": "none"}, "notes_on_the_results": {"notes": ["VASP then ran HSE06 on three of the defect's structures and on the perfect cell, with the atoms held. Those are the states that were stable in r²SCAN or might become so, with any other spin that lay lowest in PBEsol but that neither of the two could hold, and the hybrid hasn't tested any other charge. The valence-band top is the perfect cell's highest level, moved by r²SCAN's step from its k-point to the true top, and the gap of 3.6 eV is HSE06's by our DFT code. These values leave out spin–orbit coupling, which narrows the ground state's gap by 0.05 eV.", "As the Fermi level rises through the gap, the defect's charge goes from +1 to 0, then −1. (+1/0) lies 2.37 eV above the valence-band top and 1.18 eV below the conduction-band bottom. (0/−1) lies 2.98 eV above the valence-band top and 0.57 eV below the conduction-band bottom.", "Counting from the valence-band top, the study from r²SCAN's energies, in the same gap, has (+1/0) at 2.54 eV; (0/−1) at 3.00 eV.", "At a charge of +1, it has 6 O at 1.93 Å, where Sb had 6 O at 1.99 Å. At a charge of 0, with one unpaired electron and 62% of the atoms' spin on one Pd, it has 6 O at 1.84 to 2.00 Å, where Sb had 6 O at 1.99 Å. At a charge of −1, it has 6 O at 1.81 to 2.06 Å, where Sb had 6 O at 1.99 Å, and lies 0.3 Å off the site, and one O atom has moved 0.8 Å off its site.", "In the study in r²SCAN, the last electron at a charge of −1 is bound hardly more deeply, if at all, than one that traps itself in the perfect crystal, which gains 0.79 eV with its self-interaction avoided. So it may belong or pass to the host, and that charge may not be stable. In such a compound of Pd, HSE06's gap may be too wide as well as too narrow, and the levels' depths err with it."], "on_the_method": {"known_error": "Twenty donors' levels were 0.13 eV from measured ones on average, but the eight deeper than 0.1 eV were 0.3 off and the worst 1.2."}}, "run_times": {"this_property": ["Our DFT code, r²SCAN single point (9 atoms, 81 k-points): 6 s on 4 vCPUs (AMD EPYC).", "Our DFT code, HSE06 single point with band energies (9 atoms, 81 k-points, bands at 7 k-points): 1.8 min on 16 vCPUs (AMD EPYC).", "Our DFT code, r²SCAN single point with band energies (9 atoms, 6×6×6 k-mesh, bands at 4 k-points): 10 s on 4 vCPUs (AMD EPYC).", "Our DFT code, r²SCAN DFPT Γ-point phonons, permittivity and Born charges with their ground state (9 atoms, 5×5×5 k-mesh, further k-points of its own for the field's response): 99 s on 4 vCPUs (Intel Xeon Platinum 8259CL).", "pydefect, finite-size charge corrections, 11 runs: 2 to 3 s each on 4 vCPUs, summing to 24 s.", "Its runs, timed or not, include those on the perfect crystal, and the semilocal search for the defect's structures."]}}